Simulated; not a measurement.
{"formula": "Y4Nb2Al3C3", "space_group": "C2/c", "property": "plasma frequency and Fermi velocity", "method": {"name": "r²SCAN", "program": "The DFT code and BoltzTraP2 26.3.1", "known_error": "In our tests on 28 metals, its plasma frequencies missed the measured ones by 13% in the median and were mostly too high, most of all in the magnets Fe and FeSn, at 1.7 and 2.6 times the measured."}, "notes": ["BoltzTraP2 interpolated the bands from 985 irreducible k-points. The sums over the Fermi surface are at 300 K, without spin–orbit coupling. The plasma frequency is Drude's, unscreened. All electrons are taken to have one mean free path λ, which isn't calculated. Correlations that make electrons heavier are left out."], "values": {"plasma_frequency_eV": 2.33, "rms_fermi_velocity_1e5_m_per_s": 3.28, "resistivity_times_mean_free_path_1e-16_ohm_m2": 31.1, "lowest_plasma_frequency_eV": 1.38, "highest_plasma_frequency_eV": 2.75, "resistivity_times_mean_free_path_along_best_axis_1e-16_ohm_m2": 22.8, "resistivity_times_mean_free_path_along_worst_axis_1e-16_ohm_m2": 79.9}, "structure": {"cell": {"a": 10.378, "b": 6.013, "c": 14.844, "beta": 104.24}, "sites": [["Y", "8f", 0.1181, 0.0741, 0.1002], ["Y", "8f", 0.2102, 0.0896, 0.3999], ["Nb", "8f", 0.0634, 0.4113, 0.927], ["Al", "4e", 0, 0.8353, 0.25], ["Al", "8f", 0.1254, 0.459, 0.2477], ["C", "4c", 0.25, 0.25, 0], ["C", "8f", 0.0735, 0.2791, 0.4999]], "relaxed_in": "r²SCAN", "starting_structure": "a calculated one from the Open Quantum Materials Database"}, "ground_state": {"method": "r²SCAN", "program": "dft", "energy_above_hull_meV_per_atom": 77, "magnetic_order": "none"}, "notes_on_the_results": {"notes": ["The plasma frequency is 2.75 eV at 3° from a, 2.62 along b and 1.38 at 3° from the normal to the ab plane, with a root mean square of 2.33. On their own k-mesh, these sums have 0.36 states per eV and atom at the Fermi level.", "The resistivity times λ is 22.8 × 10⁻¹⁶ Ω m² at 3° from a, 24.9 along b and 79.9 at 3° from the normal to the ab plane, with a harmonic mean of 31.1."]}, "run_times": {"this_property": ["r²SCAN single point with band energies, 7 runs (24 atoms, 120 k-points): from 13 s (bands at 57 k-points) to 2.9 min (bands at 320 k-points) on 16 vCPUs, summing to 7.1 min.", "BoltzTraP2, band interpolation and Boltzmann transport, 4 runs (24 atoms): from 2 s (8 bands, 57 irreducible k-points) to 6 s (9 bands, 985 irreducible k-points) on 4 vCPUs (Intel Xeon), summing to 14 s.", "Together these used 1.9 vCPU-hours."]}}